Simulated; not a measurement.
{"formula": "CeSb", "space_group": "Fm-3m", "property": "magnetic ground state among collinear orders", "method": {"name": "r²SCAN+rVV10", "program": "dft", "known_error": "On compounds of Ce, Yb and the actinides in our tests, it told rightly whether a magnet has a net moment or is an antiferromagnet in 29 of 41, and gave moments to 30 of 43 that have no magnetic order."}, "notes": ["The moments are spins alone, and a site's is that within a sphere whose radius is about 0.4 of its atom's shortest bond.", "The values with spin–orbit coupling rest on a further run, with no atom moved and the spins started along c. All the others leave it out.", "r²SCAN leaves the 4f electron of trivalent Ce at the Fermi level, which can make an insulator a metal. A partly filled 4f shell has several states in r²SCAN, and a calculation can end in one that is up to 0.1 eV per atom above the lowest.", "r²SCAN+rVV10 can give a metal moments that are too large, or that the real one lacks, and can choose the wrong order.", "The moment on Ce is the spin alone, without the orbital moment, which opposes the spin and is usually larger."], "caution": "Some of these results are doubtful; see the notes after them.", "values": {"magnetic_order": "antiferromagnetic", "kind_of_order_is_decided_in_this_method": false, "net_moment_μB_per_formula_unit": 0.0, "site_moments_μB": {"Ce": [1.02, -1.02]}, "with_spin_orbit": {"sizes_of_spin_moments_μB": {"Ce": 1.01}}, "without_it_on_the_same_k_points": {"sizes_of_spin_moments_μB": {"Ce": 1.02}}, "list_of_orders": [{"order": "the ground state's order (spins opposed in half of the Ce–Ce pairs at 4.56 Å and all at 6.45 Å)", "energy_meV_per_magnetic_atom": -3.1}, {"order": "spins opposed in 2/3 of the Ce–Ce pairs at 4.56 Å and 1/3 at 6.45 Å", "energy_meV_per_magnetic_atom": -2.3}, {"order": "spins opposed in 2/3 of the Ce–Ce pairs at 4.56 Å and none at 6.45 Å", "energy_meV_per_magnetic_atom": -1.4}, {"order": "parallel spins", "energy_meV_per_magnetic_atom": 0}]}, "measured": ["The measured magnetic order is antiferromagnetic, with up-up-down-down layers, k = (0, 0, 1/2), at 5.6 K, by neutron diffraction, on a single crystal (Fang et al., arXiv:2005.12468, 2020).", "The measured ordered moment of its Ce atoms is about 2 μB (quoted by Arai et al., arXiv:2105.11772, 2021). In Ce the orbital moment opposes the spin and is often the larger, so the measured moment can't be compared with a calculated spin, and any nearness of the two is chance.", "A real order can be non-collinear, or repeat over a longer distance than any of the few arrangements that are calculated.", "An ordered moment that is measured by neutrons includes the orbital part, and in an antiferromagnet is lowered by zero-point fluctuations of the spins, while a calculated one is the spin within a sphere.", "Measured: saturation moment per atom 1 μB (field-aligned paramagnetic phase above the 1/3 plateau, single crystal, SQUID magnetometry)."], "structure": {"cell": {"a": 6.451}, "sites": [["Ce", "4a", 0, 0, 0], ["Sb", "4b", 0.5, 0.5, 0.5]], "relaxed_in": "r²SCAN+rVV10", "starting_structure": "a calculated one from the Materials Project"}, "ground_state": {"method": "r²SCAN+rVV10", "program": "dft", "energy_above_hull_meV_per_atom": 0}, "notes_on_the_results": {"notes": ["By their coarse meshes of k-points, the list's energies can be several meV off.", "The magnetic order is undecided, since the lowest states are too close to rank with confidence. One of them has a net moment of 1.0 μB per formula unit, and the values are for another. Spins are opposed in half of the Ce–Ce pairs at 4.56 Å and in all at 6.45 Å. The spins form alternating (111) layers, 3.7 Å apart.", "This is the lowest state found from five collinear starts. The list's distances and energies, per Ce, are from rougher runs with fewer k-points, on the structure relaxed from parallel spins. With the two compared states relaxed and with the full k-points, this state lies 2.6 meV per Ce below parallel spins. The list leaves out the state without moments, which lies at +452."]}}